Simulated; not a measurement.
{"formula": "C32H22Cl2N2O4Pd", "space_group": "P-1", "property": "spin–orbit splittings at the band edges", "method": {"name": "r²SCAN with spin–orbit coupling", "program": "dft", "known_error": "In our tests on 11 semiconductors with no atom heavier than tellurium, r²SCAN's split-off energies were typically 5% under the measured ones (in Carrier and Wei, arXiv:cond-mat/0403409), while its gaps are usually too narrow, and its spin splittings have had only one test against measurement (Sakano et al., arXiv:1205.3005)."}, "notes": ["The bands, and so the gap, were made self-consistent with spin–orbit coupling, with no atom moved.", "The crystal has an inversion, which with time reversal keeps every level twofold, so no band's spins are split.", "Coordinates of k are in the reciprocal axes of the conventional cell."], "caution": "Some of these results are doubtful; see the notes after them.", "values": {"r²SCAN_gap_without_the_coupling_eV": 1.95, "r²SCAN_gap_with_the_coupling_eV": 1.88, "valence_top_at": "zone-boundary point k = (0, 0.5, 0)", "conduction_bottom_at": "Γ", "valence_spin_splitting_meV": 0, "valence_spin_splitting_coefficient_α_eV_Å": 0, "conduction_spin_splitting_meV": 0, "conduction_spin_splitting_coefficient_α_eV_Å": 0}, "structure": {"cell": {"a": 7.997, "b": 9.357, "c": 9.986, "alpha": 65.09, "beta": 74.94, "gamma": 77.2}, "sites": [["N", "2i", 0.0186, 0.8439, 0.9024], ["H", "2i", 0.1438, 0.5122, 0.4883], ["H", "2i", 0.2208, 0.8009, 0.5814], ["H", "2i", 0.2088, 0.2127, 0.8462], ["H", "2i", 0.2152, 0.11, 0.5159], ["H", "2i", 0.2337, 0.5338, 0.1284], ["H", "2i", 0.3559, 0.7862, 0.3698], ["H", "2i", 0.3668, 0.8254, 0.943], ["H", "2i", 0.3928, 0.0128, 0.1282], ["H", "2i", 0.4224, 0.4032, 0.7469], ["H", "2i", 0.4297, 0.5682, 0.8847], ["H", "2i", 0.4469, 0.2762, 0.4494], ["Pd", "1a", 0, 0, 0], ["C", "2i", 0.0016, 0.5997, 0.6285], ["C", "2i", 0.006, 0.6787, 0.7296], ["C", "2i", 0.1019, 0.2599, 0.0469], ["C", "2i", 0.1113, 0.3486, 0.1309], ["C", "2i", 0.127, 0.7813, 0.6852], ["C", "2i", 0.1342, 0.8603, 0.7757], ["C", "2i", 0.2174, 0.2804, 0.9088], ["C", "2i", 0.2309, 0.4613, 0.0685], ["C", "2i", 0.2754, 0.958, 0.7336], ["C", "2i", 0.3009, 0.0831, 0.5938], ["C", "2i", 0.3351, 0.3877, 0.8537], ["C", "2i", 0.3397, 0.4804, 0.9324], ["C", "2i", 0.3869, 0.9224, 0.834], ["C", "2i", 0.4321, 0.1762, 0.5567], ["C", "2i", 0.4579, 0.8587, 0.3432], ["C", "2i", 0.479, 0.9869, 0.2055], ["O", "2i", 0.1365, 0.4237, 0.3861], ["O", "2i", 0.1558, 0.5634, 0.5565], ["Cl", "2i", 0.1193, 0.8049, 0.2006]], "relaxed_in": "r²SCAN+rVV10", "starting_structure": "a measured one from the Crystallography Open Database"}, "ground_state": {"method": "r²SCAN+rVV10", "program": "dft", "energy_above_hull_meV_per_atom": 209, "magnetic_order": "none"}, "notes_on_the_results": {"notes": ["Without the coupling, the valence edge at the zone-boundary point k = (0, 0.5, 0) has three levels within 285 meV. With it, the second pair of levels there lies 165 meV lower than the first, and the third 373 meV lower. The closest fit to one threefold level has a split-off energy of 193 meV, with the reverse of the coupling's sign in p orbitals. That doesn't count as a value, since unrelated levels can fit an energy so far under their spread by chance.", "Without the coupling, the conduction edge isn't a threefold level that lies clear of the other bands, so it gets no split-off energy.", "The remaining notes are on the crystal's structure and ground state.", "In our tests on crystals of molecules, so narrow a gap in r²SCAN+rVV10 was typically 25 to 40% narrower than HSE06's."]}, "run_times": {"this_property": ["r²SCAN single point, 2 runs (63 atoms): 7 s (18 k-points) and 29 s (64 k-points) on 16 vCPUs.", "r²SCAN single point with band energies, 2 runs (63 atoms, 18 k-points): 9 s (bands at 14 k-points) and 18 s (bands at 76 k-points) on 16 vCPUs (AMD EPYC).", "r²SCAN+SOC single point with band energies (63 atoms, 18 k-points, with a search for the band edges over many further k-points): 55 s on 16 vCPUs (Intel Xeon).", "Together these used 31 vCPU-minutes."]}}